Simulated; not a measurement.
{"formula": "Sc3ZnC", "space_group": "R-3c", "property": "magnetic ground state among collinear orders", "method": {"name": "r²SCAN", "program": "dft", "known_error": "On metals with no moment on V to Ni or in an f shell in our tests, it told rightly whether a magnet has a net moment or is an antiferromagnet in 4 of 7, gave moments to 7 of 18 that have no magnetic order, and made weak magnets' moments several times too large. Its competing phases and elements may have used any of our builds. Put on one zero, their energies agreed within 0.13 meV per atom in nine of ten, but about one magnetic run in fifty ended in another state."}, "structure": {"cell": {"a": 6.318, "c": 15.538}, "sites": [["Sc", "18e", 0.4486, 0, 0.25], ["Zn", "6a", 0, 0, 0.25], ["C", "6b", 0, 0, 0]], "relaxed_in": "r²SCAN", "starting_structure": "a calculated one from the Alexandria database"}, "values": {"magnetic_order": "none", "kind_of_order_is_decided_in_this_method": true, "net_moment_μB_per_formula_unit": 0.0}, "ground_state": {"method": "r²SCAN", "program": "dft", "energy_above_hull_meV_per_atom": 0}, "notes_on_the_results": {"notes": ["No lower state came from starting with parallel or opposed spins. The first, coarse run had moments, which died in the relaxation."]}}